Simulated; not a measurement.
{"formula": "Li5Au5Ge2", "space_group": "R-3m", "property": "Bader charges", "method": {"name": "r²SCAN, with Bader's analysis of the density", "program": "our DFT code", "known_error": "In our tests on over 100 crystals, our DFT code's and VASP's mean charges of an element differed by 0.01 e in the median, and by about 0.3 e at most, in perchlorates, where our DFT code's match a calculation with all the electrons."}, "notes": ["Sites are numbered by element in the order of the structure's list, and are given only where an element's atoms differ by 0.05 e or more.", "A Bader charge is not an oxidation state: in a salt it's usually smaller, and in an alloy it also counts how the atoms share the space.", "Our own script averages the atoms' charges, and gives any maximum of the density on a bond between two like atoms of a non-metal or metalloid to those atoms.", "Electrons between the atoms, as in an electride, count as an atom's unless the density has a maximum there.", "The values leave out spin–orbit coupling."], "values": {"mean_charges_e": {"Li": 0.88, "Au": -0.91, "Ge": 0.08}, "charges_of_unlike_sites_e": {"Au1": -0.95, "Au2": -0.94, "Au3": -0.86}, "mean_basin_volumes_Å3": {"Li": 3.6, "Au": 29.0, "Ge": 17.8}}, "structure": {"cell": {"a": 4.425, "c": 35.105}, "sites": [["Li", "3a", 0, 0, 0], ["Li", "6c", 0, 0, 0.1965], ["Li", "6c", 0, 0, 0.2767], ["Au", "3b", 0, 0, 0.5], ["Au", "6c", 0, 0, 0.0975], ["Au", "6c", 0, 0, 0.353], ["Ge", "6c", 0, 0, 0.4279]], "relaxed_in": "r²SCAN", "starting_structure": "a calculated one from the Alexandria database"}, "ground_state": {"method": "r²SCAN", "program": "our DFT code", "energy_above_hull_meV_per_atom": 4, "magnetic_order": "none"}, "run_times": {"this_property": ["Our DFT code, r²SCAN single point with Bader charges (12 atoms, 578 k-points): 2.2 min on 4 vCPUs (Intel Xeon)."]}}